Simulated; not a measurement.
{"formula": "C20H8NiS12", "space_group": "P-1", "property": "relaxed structure and formation energy", "method": {"name": "r²SCAN+rVV10", "program": "dft", "known_error": "On molecular and organic crystals with hydrogen in our tests, none with a Hubbard U, it put 14 formation energies 0.1 eV per atom below their measured enthalpies, and made volumes 5% too small, on average. Its competing phases and elements may have used any of our builds. Put on one zero, their energies agreed within 0.13 meV per atom in nine of ten, but about one magnetic run in fifty ended in another state."}, "notes": ["DFT took every step of the relaxation. No distortion of lower symmetry was looked for, except any that an order of spins or orbitals brings, so the crystal may be unstable against one.", "The hull is built from a list of measured and predicted phases of these elements, in the same method. Most of those were relaxed by a learned potential and then loosely by DFT, which in a few left the potential's cell as it was.", "In our tests the cohesive energies of 22 transition metals missed by 0.4 eV per atom on average, and a compound carries its elements' errors in proportion.", "The cohesive energy is relative to free atoms, and not to free molecules.", "An organic compound can lie far above the hull and still keep, since its bonds change only over high barriers.", "The groups are judged by their atoms' distances, and leave out bonds to metals.", "A label such as C1 counts that element's sites, in the structure's order.", "Our list of phases has no other structure of this formula, so none was compared."], "caution": "Some of these results are doubtful; see the notes after them.", "values": {"formation_energy_eV_per_atom": 0.134, "energy_above_hull_meV_per_atom": 231, "cohesive_energy_eV_per_atom": 5.1, "band_gap_eV": 0.0, "states_at_fermi_level_per_eV_per_atom": 0.08, "unenhanced_sommerfeld_coefficient_mJ_per_K2_per_mol_of_atoms": 0.18, "density_g_per_cm3": 2.02, "volume_Å3_per_atom": 13.89, "magnetic_order": "none", "covalent_groups_of_non_metals_per_formula_unit": {"C10H4S6": 2}, "dimensions_of_bonding": 0, "is_polar": false, "nearest_neighbours_Å": {"C–H": 1.08, "C–C": 1.36, "C–S": 1.7, "Ni–S": 2.15}, "neighbours": {"Ni": "4 S at 2.15 Å [NiS₄ square]", "C1, C2, C3 and C5": "1 C at 1.36 to 1.38 Å and 2 S at 1.70 to 1.74 Å", "C4, C7, C8 and C9": "1 H at 1.08 Å and 2 C at 1.39 Å (C–C–C 119 to 121°)", "C6 and C10": "2 C at 1.39 to 1.40 Å (120° apart) and 1 S at 1.74 to 1.75 Å", "H1, H2, H3 and H4": "1 C at 1.08 Å", "S1, S3, S5 and S6": "2 C at 1.74 to 1.75 Å (96° apart)", "S2 and S4": "1 C at 1.70 Å and 1 Ni at 2.15 Å (C–S–Ni 103°)"}, "lowest_mixture_of_other_formulas": [{"formula": "C", "share_of_atoms": 0.439}, {"formula": "CH4", "space_group": "I-43m", "share_of_atoms": 0.244, "formation_energy_eV_per_atom": -0.258, "structure_is_from": "the Materials Project"}, {"formula": "S", "share_of_atoms": 0.244}, {"formula": "NiS2", "space_group": "Pa-3", "share_of_atoms": 0.073, "formation_energy_eV_per_atom": -0.46, "structure_is_from": "the Materials Project"}], "energy_above_that_mixture_meV_per_atom": 231}, "measured": ["The calculation began from the structure of COD 4339877 (Wen et al., Inorganic chemistry, 2007, doi:10.1021/ic070264n).", "Measured: volume 14.08 Å³/atom (diffraction)."], "structure": {"cell": {"a": 6.584, "b": 7.155, "c": 12.739, "alpha": 88.09, "beta": 94.53, "gamma": 72.43}, "sites": [["Ni", "1a", 0, 0, 0], ["C", "2i", 0.0184, 0.8643, 0.7775], ["C", "2i", 0.21, 0.9052, 0.7969], ["C", "2i", 0.2038, 0.7991, 0.6051], ["C", "2i", 0.1901, 0.5855, 0.2148], ["C", "2i", 0.2517, 0.754, 0.5051], ["C", "2i", 0.2439, 0.6467, 0.3128], ["C", "2i", 0.4175, 0.3418, 0.7437], ["C", "2i", 0.4716, 0.4033, 0.8412], ["C", "2i", 0.3335, 0.5604, 0.1383], ["C", "2i", 0.5595, 0.3179, 0.6663], ["H", "2i", 0.0382, 0.5579, 0.1977], ["H", "2i", 0.2681, 0.3095, 0.7279], ["H", "2i", 0.3617, 0.4196, 0.9016], ["H", "2i", 0.2908, 0.5128, 0.0622], ["S", "2i", -0.0341, 0.7888, 0.6528], ["S", "2i", 0.1539, 0.1117, 0.1273], ["S", "2i", 0.0769, 0.6864, 0.415], ["S", "2i", 0.2738, -0.0146, 0.9158], ["S", "2i", 0.3762, 0.8698, 0.6953], ["S", "2i", 0.5072, 0.2423, 0.541]], "relaxed_in": "r²SCAN+rVV10", "before_relaxation": {"source": "a measured one from the Crystallography Open Database", "space_group": "P-1", "cell": {"a": 6.72, "b": 7.381, "c": 12.563, "alpha": 87.14, "beta": 86.38, "gamma": 68.2}, "sites": [["Ni", "1a", 0, 0, 0], ["C", "2i", 0.061, 0.836, 0.776], ["C", "2i", 0.222, 0.901, 0.779], ["C", "2i", 0.256, 0.767, 0.592], ["C", "2i", 0.313, 0.516, 0.212], ["C", "2i", 0.322, 0.707, 0.492], ["C", "2i", 0.345, 0.591, 0.305], ["C", "2i", 0.349, 0.355, 0.776], ["C", "2i", 0.377, 0.434, 0.869], ["C", "2i", 0.445, 0.511, 0.124], ["C", "2i", 0.484, 0.349, 0.688], ["H", "2i", 0.194, 0.475, 0.208], ["H", "2i", 0.228, 0.317, 0.771], ["H", "2i", 0.283, 0.44, 0.93], ["H", "2i", 0.431, 0.449, 0.061], ["S", "2i", 0.041, 0.728, 0.659], ["S", "2i", 0.116, 0.144, 0.118], ["S", "2i", 0.173, 0.618, 0.416], ["S", "2i", 0.261, 0.01, 0.89], ["S", "2i", 0.406, 0.853, 0.671], ["S", "2i", 0.459, 0.251, 0.57]]}}, "notes_on_the_results": {"notes": ["The states at the Fermi level are averaged over about 0.1 eV. Its bands overlap so little that this average may be what gives it most of them, so they and the Sommerfeld coefficient are only rough.", "The crystal's relaxation moved far from the starting structure.", "The strongest bonds, judged by their lengths, form separate NiC₂₀H₈S₁₂ groups, and the shortest contact between those is H–H at 2.21 Å. Between atoms other than H it is C–C at 3.49 Å.", "Started from a learned potential's guess instead, DFT ends with 36 of the 41 atoms over 0.15 Å from the places that are given, by up to 0.93 Å for H, in a cell that is strained by up to 24%. That is 27 meV lower for all 41 atoms together, though on another k-mesh.", "The formation energy is relative to ferromagnetic fcc Ni, graphite, H₂ molecules and orthorhombic S₈.", "No lower state came from starting with parallel spins.", "Any gap is under 0.05 eV, as the valence and conduction bands touch or nearly do.", "Its bands, in r²SCAN+rVV10, touch or overlap only slightly, and that functional can close a real gap."]}, "run_times": {"relaxation_and_ground_state": ["The learned potential PET-OMat, first guess at the structure, which DFT may not use (41 atoms): 27 s on 4 vCPUs (AMD EPYC).", "r²SCAN+rVV10 single point, 8 runs (41 atoms): from 10 s (18 k-points, spin-polarised) to 53 s (72 k-points, spin-polarised, light settings) on 16 vCPUs, summing to 4.0 min.", "r²SCAN+rVV10 relaxation, 7 runs (41 atoms): from 25 s (32 k-points, 4 steps) to 79 s (84 k-points, 9 steps) on 16 vCPUs, summing to 6.5 min.", "r²SCAN+rVV10 single point with band energies, 2 runs (41 atoms, 90 k-points): 38 s (bands at 74 k-points) and 1.7 min (bands at 197 k-points) on 16 vCPUs (Intel Xeon).", "Together these used 3.5 vCPU-hours."]}}